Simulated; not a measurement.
{"material": "amorphous SiO₂/largely crystalline HfO₂ with an oxide layer of 75% Na and 25% Ti", "family": "dipole layers between amorphous silica and largely crystalline hafnia", "design": {"dopant": "Ti", "codopant": "Na", "share": 75}, "added_cations_1e14_per_cm2": {"Na": 5.44, "Ti": 1.81}, "method": "Learned potentials made this structure. NEP89 quenched the two films, and PET-MAD relaxed them, and then, with every mass set to 25 u, melted the middle of the stack at 5000 K, held it at 3200 K for 4.5 ps, cooled it to 1400 K in 9 ps and then to 100 K, and relaxed it. r²SCAN at 500 eV (PAW, Γ point, dipole correction) then relaxed it for up to 12 steps, towards 0.12 eV/Å. Atoms tagged 0 stayed where the potentials put them, and those tagged 2 moved as one body. The undoped stacks' and crystalline oxides' values were calculated beforehand in the DFT code, with the same PAW files. A threshold shift is the vacuum step of a blank, which is the same stack with a layer of HfO₂, less this stack's.", "check_against_measurements": "This method missed its check: for six elements, differences between mean shifts were 0.32 V off, where 0.25 was allowed and predicting no change gives 0.44. That supports a large change's direction, and not its size. The other quantities are unchecked. No measured shift was compared for Na. Measured with Ti alone, in other stacks: about +0.25 V for 1 nm of its oxide (Maeng et al., Applied Physics Letters 96, 082905, 2010).", "limits": "There is no silicon channel, gate metal or fixed charge, and the layer was put at the interface by hand. The potentials have no explicit long-range electrostatics. PET-MAD's energies favour large dipoles more than r²SCAN's do, so it probably exaggerates differences between layers. The slab's free faces can set its gap. The melt's height is fixed by an assumed volume for each oxide, which the added thickness mostly repeats.", "note": "This is one small glass. Its step scatters from glass to glass by 0.6 to 1.2 V, depending on the layer, so only the mean of many is a prediction. A state's shares are as the DFT code divides it among the atoms, and another division would give other shares.", "zero_of_the_shifts": "The blank only adds HfO₂ to HfO₂, which should shift nothing, yet its vacuum step lies 0.26 ± 0.05 V from that of the stack with no layer, for an unknown cause. So the zero of these shifts is unsure by about that much, and those from the blank were mostly more negative than the measured ones.", "threshold_shift_of_all_cells_V": {"mean": -1.309, "standard_error": 0.075, "cells": 128, "mean_from_the_stack_with_no_layer": -1.045}, "r2SCAN": {"vacuum_step_hafnia_less_silica_eV": 1.103, "slab_gap_eV": 3.068, "highest_filled_state_shares": {"O": 0.95, "Si": 0.0, "Hf": 0.04, "Na": 0.0, "Ti": 0.0}, "lowest_empty_state_shares": {"O": 0.23, "Si": 0.01, "Hf": 0.02, "Na": 0.01, "Ti": 0.73}, "threshold_shift_V": -2.018, "largest_force_left_eV_per_angstrom": 0.256, "dopants": {"Na": {"effective_coordination_number": 4.18, "oxygen_bond_angstrom": 2.4, "share_of_its_oxygens_on_Si": 0.42, "share_of_its_oxygens_on_Hf": 0.58}, "Ti": {"effective_coordination_number": 3.93, "oxygen_bond_angstrom": 1.841, "share_of_its_oxygens_on_Si": 0.22, "share_of_its_oxygens_on_Hf": 0.67}}, "Si_O_Si_bridges": 45, "oxygens_on_one_Si": 6, "O_O_bonds": 0}, "structure_from_the_learned_potentials": {"cell_angstrom": [10.5, 10.5, 29.0], "elements": "O O O O O O O O O O Si O O Si O Si O Si Si Si O O Si O Si Si O O O O O O O O O Si Si Si Si O O O O Si Si Si Si O O O O O O Si O Si Si Si O Si Si O O O Si O O O O O O O O O Hf O O Hf O O O O Hf Hf O Hf Hf O O O O O O O Hf Hf Hf O O O Hf O O O O Hf O O O O O Hf Hf O O O O Hf O O O Hf Hf O O Hf Hf O O O Hf O Hf O O Hf Hf O Hf O Hf O O O Na Ti O O Na O Na O Ti O Na O Na Na O", "tags": "111111010110011001101100110001111110100000001100101011010100010101000000212212122222111121121111122112211112221212222211212122112222211111212211111111111111111", "positions_angstrom": [[1.787, 6.019, 12.049], [4.189, 5.317, 12.982], [8.643, 10.11, 10.742], [0.896, 1.84, 11.674], [9.687, 6.248, 11.557], [0.214, 4.138, 11.175], [4.453, 9.65, 7.095], [7.845, 8.541, 12.619], [8.537, 1.467, 6.646], [7.687, 7.074, 10.525], [3.178, 5.183, 11.774], [7.376, 3.233, 5.334], [0.946, 4.693, 7.335], [3.261, 0.817, 14.216], [5.637, 0.042, 10.898], [6.876, 3.673, 9.257], [5.668, 2.308, 6.858], [5.555, 0.012, 12.558], [1.385, 3.106, 10.841], [7.638, 4.477, 6.374], [7.691, 4.557, 10.349], [6.959, 2.114, 9.755], [7.037, 1.801, 6.119], [3.736, 7.984, 9.154], [0.676, 0.455, 12.42], [10.018, 10.154, 9.903], [4.227, 7.091, 6.747], [0.634, 2.072, 6.927], [2.06, 8.692, 7.229], [5.305, 9.184, 13.398], [6.086, 1.771, 16.099], [3.798, 5.792, 10.412], [7.135, 0.538, 12.879], [9.695, 0.164, 13.061], [0.024, 4.985, 13.834], [10.15, 5.696, 7.359], [6.873, 7.422, 11.909], [1.544, 3.213, 7.665], [5.978, 0.838, 9.506], [6.539, 0.26, 5.742], [0.088, 8.867, 9.061], [5.784, 6.479, 8.724], [7.687, 3.846, 7.872], [4.573, 2.698, 7.984], [5.379, 5.714, 14.022], [4.775, 6.962, 9.891], [0.469, 8.68, 7.479], [9.09, 5.178, 6.234], [5.418, 7.666, 11.191], [5.279, 3.87, 8.899], [4.961, 6.913, 14.985], [10.352, 9.984, 6.703], [2.784, 3.64, 11.473], [8.332, 10.071, 12.351], [9.738, 0.863, 8.834], [0.291, 5.298, 12.33], [5.798, 6.813, 7.117], [8.712, 5.85, 10.28], [4.536, 1.378, 8.94], [9.944, 0.983, 7.233], [3.575, 8.362, 7.565], [6.67, 6.255, 13.063], [6.461, 5.6, 6.288], [1.804, 0.328, 13.548], [6.073, 9.755, 6.958], [4.382, 1.043, 13.035], [9.519, 5.755, 8.852], [6.605, 8.215, 6.806], [3.15, 3.108, 7.324], [6.627, 10.364, 8.374], [1.504, 2.949, 9.252], [10.481, 7.232, 6.962], [4.677, 1.399, 21.849], [9.612, 8.316, 15.32], [1.175, 8.12, 23.239], [1.172, 9.374, 21.656], [9.983, 0.037, 19.917], [6.424, 5.535, 22.138], [3.493, 10.136, 15.282], [1.177, 6.648, 21.851], [6.423, 4.161, 23.609], [8.171, 9.376, 21.656], [9.924, 5.537, 22.139], [4.677, 2.868, 23.24], [3.002, 8.044, 19.772], [1.148, 3.895, 19.506], [9.94, 1.253, 18.217], [10.01, 5.299, 20.028], [8.174, 6.651, 21.848], [8.511, 5.233, 17.948], [2.928, 2.805, 19.772], [1.178, 4.123, 21.659], [6.354, 8.089, 19.493], [6.395, 0.084, 20.001], [2.921, 6.646, 18.335], [1.178, 9.158, 19.543], [2.868, 1.359, 18.401], [2.926, 1.721, 23.666], [2.924, 4.162, 23.617], [4.654, 0.276, 18.057], [8.151, 3.937, 19.411], [9.92, 1.722, 23.666], [2.927, 6.972, 23.666], [8.246, 2.432, 17.87], [9.922, 2.8, 19.697], [4.997, 8.799, 15.597], [1.216, 5.29, 17.949], [6.424, 9.412, 23.614], [8.175, 1.404, 21.84], [4.675, 6.651, 21.847], [6.268, 2.799, 19.388], [9.922, 0.286, 22.139], [4.678, 4.143, 19.479], [6.423, 6.97, 23.666], [9.925, 6.972, 23.665], [4.681, 9.375, 21.654], [4.672, 4.123, 21.658], [2.924, 0.286, 22.139], [2.911, 0.07, 20.01], [4.194, 2.901, 17.554], [1.174, 1.399, 21.856], [4.713, 9.218, 19.452], [4.676, 8.12, 23.238], [1.312, 0.02, 18.026], [2.925, 9.413, 23.608], [8.175, 2.87, 23.235], [6.516, 1.251, 18.19], [3.256, 2.248, 14.997], [8.175, 4.128, 21.653], [6.429, 1.719, 23.663], [8.174, 8.12, 23.24], [9.923, 4.164, 23.61], [6.427, 0.283, 22.138], [2.876, 5.353, 19.996], [8.57, 7.948, 17.789], [10.002, 6.555, 18.418], [8.103, 9.028, 19.594], [6.842, 9.354, 15.858], [1.175, 2.872, 23.243], [8.07, 10.422, 18.145], [2.926, 5.534, 22.143], [9.92, 9.413, 23.611], [9.94, 7.976, 19.89], [6.434, 5.182, 20.014], [8.873, 6.559, 14.27], [8.639, 9.259, 16.389], [1.166, 7.808, 17.929], [4.484, 5.451, 17.982], [6.513, 6.481, 17.961], [5.64, 4.382, 14.907], [8.056, 1.502, 15.025], [4.266, 8.166, 17.45], [4.815, 2.948, 15.857], [0.706, 9.988, 11.08], [1.102, 9.467, 15.959], [1.15, 2.512, 17.844], [1.632, 7.844, 10.597], [1.005, 3.958, 15.928], [9.656, 0.385, 16.308]]}, "structure_after_r2SCAN": {"cell_angstrom": [10.5, 10.5, 29.0], "elements": "O O O O O O O O O O Si O O Si O Si O Si Si Si O O Si O Si Si O O O O O O O O O Si Si Si Si O O O O Si Si Si Si O O O O O O Si O Si Si Si O Si Si O O O Si O O O O O O O O O Hf O O Hf O O O O Hf Hf O Hf Hf O O O O O O O Hf Hf Hf O O O Hf O O O O Hf O O O O O Hf Hf O O O O Hf O O O Hf Hf O O Hf Hf O O O Hf O Hf O O Hf Hf O Hf O Hf O O O Na Ti O O Na O Na O Ti O Na O Na Na O", "tags": "111111010110011001101100110001111110100000001100101011010100010101000000212212122222111121121111122112211112221212222211212122112222211111212211111111111111111", "positions_angstrom": [[1.784, 6.124, 12.055], [4.189, 5.355, 12.982], [8.666, 10.112, 10.695], [0.606, 2.023, 11.617], [9.62, 6.34, 11.567], [0.237, 4.366, 10.989], [4.453, 9.65, 7.095], [7.78, 8.639, 12.53], [8.537, 1.467, 6.646], [7.72, 7.181, 10.374], [3.15, 5.23, 11.802], [7.376, 3.233, 5.334], [0.946, 4.693, 7.335], [3.323, 1.029, 14.054], [5.644, 0.013, 10.839], [6.876, 3.673, 9.257], [5.668, 2.308, 6.858], [5.579, 0.143, 12.481], [1.311, 3.209, 10.817], [7.638, 4.477, 6.374], [7.663, 4.608, 10.325], [6.96, 2.117, 9.743], [7.037, 1.801, 6.119], [3.736, 7.984, 9.154], [0.637, 0.616, 12.355], [10.044, 10.17, 9.895], [4.227, 7.091, 6.747], [0.634, 2.072, 6.927], [2.06, 8.692, 7.229], [5.251, 9.334, 13.291], [6.272, 1.823, 15.42], [3.798, 5.788, 10.421], [7.151, 0.664, 12.751], [9.688, 0.232, 12.974], [0.047, 4.881, 13.724], [10.15, 5.696, 7.359], [6.914, 7.494, 11.78], [1.544, 3.213, 7.665], [5.978, 0.838, 9.506], [6.539, 0.26, 5.742], [0.088, 8.867, 9.061], [5.784, 6.479, 8.724], [7.687, 3.846, 7.872], [4.573, 2.698, 7.984], [5.497, 5.845, 13.864], [4.765, 6.955, 9.886], [0.469, 8.68, 7.479], [9.09, 5.178, 6.234], [5.432, 7.722, 11.116], [5.279, 3.87, 8.899], [5.111, 7.089, 14.758], [10.352, 9.984, 6.703], [2.693, 3.69, 11.525], [8.32, 10.135, 12.296], [9.738, 0.863, 8.834], [0.27, 5.404, 12.269], [5.798, 6.813, 7.117], [8.701, 5.902, 10.264], [4.536, 1.378, 8.94], [9.944, 0.983, 7.233], [3.575, 8.362, 7.565], [6.722, 6.256, 12.816], [6.461, 5.6, 6.288], [1.843, 0.616, 13.392], [6.073, 9.755, 6.958], [4.408, 1.217, 12.836], [9.519, 5.755, 8.852], [6.605, 8.215, 6.806], [3.15, 3.108, 7.324], [6.627, 10.364, 8.374], [1.504, 2.949, 9.252], [10.481, 7.232, 6.962], [4.952, 1.357, 21.263], [9.776, 8.272, 14.701], [1.449, 8.078, 22.652], [1.447, 9.332, 21.069], [10.246, -0.033, 19.351], [6.698, 5.493, 21.552], [3.528, 10.333, 15.099], [1.452, 6.606, 21.264], [6.698, 4.118, 23.022], [8.445, 9.334, 21.069], [10.199, 5.495, 21.552], [4.951, 2.826, 22.654], [3.233, 7.932, 19.268], [1.437, 3.787, 18.939], [10.195, 1.178, 17.671], [10.242, 5.219, 19.437], [8.448, 6.609, 21.262], [8.812, 5.223, 17.262], [3.189, 2.688, 19.16], [1.452, 4.08, 21.072], [6.673, 8.018, 18.939], [6.603, 0.035, 19.408], [3.177, 6.508, 17.806], [1.46, 9.058, 18.99], [3.145, 1.212, 17.791], [3.201, 1.679, 23.08], [3.198, 4.12, 23.03], [4.997, -0.012, 17.331], [8.433, 3.909, 18.809], [10.194, 1.68, 23.079], [3.201, 6.93, 23.08], [8.453, 2.42, 17.249], [10.177, 2.734, 19.08], [5.15, 9.022, 15.43], [1.476, 5.196, 17.407], [6.698, 9.37, 23.028], [8.449, 1.362, 21.254], [4.949, 6.608, 21.261], [6.663, 2.708, 19.016], [10.196, 0.244, 21.553], [4.982, 4.001, 18.945], [6.698, 6.927, 23.079], [10.199, 6.93, 23.078], [4.955, 9.333, 21.067], [4.946, 4.081, 21.071], [3.198, 0.244, 21.552], [3.239, -0.009, 19.389], [4.815, 2.57, 17.304], [1.448, 1.356, 21.269], [4.994, 9.078, 18.929], [4.95, 8.078, 22.652], [1.551, -0.078, 17.487], [3.199, 9.371, 23.021], [8.449, 2.828, 22.648], [6.731, 1.238, 17.704], [3.41, 2.468, 14.826], [8.449, 4.086, 21.066], [6.704, 1.677, 23.077], [8.448, 8.078, 22.653], [10.197, 4.121, 23.024], [6.701, 0.241, 21.552], [3.182, 5.244, 19.43], [8.912, 7.942, 17.205], [10.291, 6.496, 17.871], [8.405, 8.986, 19.015], [7.059, 9.368, 15.437], [1.449, 2.83, 22.656], [8.34, 10.418, 17.602], [3.2, 5.492, 21.557], [10.194, 9.371, 23.024], [10.227, 7.907, 19.337], [6.69, 5.144, 19.362], [8.987, 6.146, 14.818], [8.884, 9.26, 15.817], [1.463, 7.709, 17.353], [4.623, 5.146, 17.289], [6.634, 6.418, 17.36], [5.96, 4.529, 14.676], [8.43, 1.867, 14.781], [4.539, 7.98, 17.102], [5.108, 3.079, 15.547], [0.768, 10.14, 11.022], [1.316, 9.297, 15.491], [1.455, 2.404, 17.279], [1.802, 8.067, 10.774], [1.36, 3.88, 15.459], [9.936, 0.358, 15.756]]}, "run_times": ["melt and quench of 2 cells with the learned potential PET-MAD, 64 runs (159 atoms): 2,550 to 6,234 s each on 4 vCPUs (AMD EPYC, Intel Xeon).", "r²SCAN relaxation, 128 runs (159 atoms): 99 to 938 s each on 16 vCPUs (AMD EPYC, Intel Xeon).", "HSE06 single point, 4 runs (159 atoms): 542 to 815 s each on 16 vCPUs (AMD EPYC, Intel Xeon)."]}